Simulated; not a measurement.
{"material": "amorphous C₅₀H₃₁Si₁₉ at 1.668 g/cm³", "nominal_atomic_percent": {"C": 50.0, "H": 31.0, "Si": 19.0}, "how_its_cells_were_made": "Learned potentials (NEPs) cooled 6 melts of about 129 atoms (starting temperature 3400 to 3800 K) at 7.9 to 130 K/ps, at the stated density. Of several coolings of each, the amorphous one of lowest energy was annealed by the learned potential PET-MAD. The amorphous ones were 5 from NEP89 and 1 from the NEP fitted to PBEsol. VASP, in r²SCAN+rVV10 without spin, then relaxed each glass's atoms at 0 K. Springs hindered gas molecules from forming while it was hot. The density is an input. So fast a quench leaves far more dangling bonds than a real film has, and the composition may really crystallise or unmix.", "remarks": ["Some of these results are doubtful; see the notes after them."], "cell": "Number 5 of 6. One cell's values scatter about the glass's.", "atoms_in_the_cell": {"C": 64, "H": 40, "Si": 24}, "structure": {"method": "A learned potential's quench, last relaxed in r²SCAN+rVV10 by our DFT code.", "cubic_cell_side_angstrom": 11.387, "positions_angstrom": {"C": [[7.3, 0.83, 9.94], [8.89, 8.87, 8.02], [8.96, 8.26, 6.71], [4.42, 1.73, 3.86], [1.84, 2.75, 0.84], [11.2, 4.36, 0.42], [2.36, 0.46, 3.15], [5.79, 5.94, 11.33], [2.19, 10.22, 10.21], [1.63, 11.07, 1.16], [9.24, 7.45, 3.59], [2.21, 7.09, 3.06], [1.27, 10.64, 11.29], [11.27, 9.87, 6.68], [5.38, 2.03, 4.84], [1.53, 4.63, 4.98], [9.54, 2.5, 11.03], [11.35, 3.86, 1.81], [7.74, 3.78, 8.67], [11.24, 10.43, 11.23], [1.26, 6.71, 2.07], [3.68, 0.78, 8.0], [2.43, 2.46, 11.21], [0.99, 6.64, 7.24], [8.18, 4.47, 7.33], [10.57, 9.82, 10.2], [5.07, 1.76, 6.19], [4.91, 5.57, 10.37], [10.61, 10.94, 1.2], [1.08, 3.09, 1.98], [1.71, 7.61, 4.37], [2.8, 0.02, 1.89], [6.12, 9.02, 10.53], [10.29, 3.65, 10.91], [10.71, 2.54, 7.27], [8.24, 1.98, 5.95], [3.9, 1.15, 6.57], [7.7, 4.31, 4.39], [0.46, 11.29, 1.99], [9.81, 8.73, 3.71], [9.28, 4.44, 4.58], [8.14, 5.96, 7.33], [1.62, 6.07, 0.87], [3.46, 5.48, 10.61], [8.82, 6.88, 6.47], [5.36, 6.32, 1.26], [8.7, 5.27, 1.76], [1.92, 11.29, 5.96], [0.49, 2.98, 7.75], [2.98, 0.71, 5.57], [6.69, 8.59, 9.36], [3.23, 1.01, 4.19], [3.95, 6.43, 1.51], [7.74, 0.15, 11.26], [8.6, 8.59, 0.95], [0.6, 5.4, 0.01], [4.65, 2.1, 2.42], [2.99, 6.03, 0.54], [8.11, 8.7, 9.17], [8.38, 0.9, 6.73], [0.96, 10.6, 6.32], [3.56, 6.9, 2.79], [6.28, 6.5, 2.4], [0.88, 0.34, 3.21]], "H": [[1.08, 2.38, 8.45], [3.16, 4.41, 10.57], [3.83, 11.09, 8.13], [6.68, 3.49, 8.62], [9.08, 10.63, 5.23], [2.41, 4.47, 5.61], [2.02, 6.37, 7.53], [0.56, 5.69, 10.35], [2.9, 5.92, 9.77], [6.93, 0.19, 9.14], [1.06, 8.48, 4.2], [4.65, 9.95, 5.17], [2.54, 7.97, 4.99], [8.76, 4.9, 0.74], [4.39, 1.29, 8.65], [7.65, 0.08, 6.71], [3.17, 10.69, 10.33], [7.81, 4.52, 9.47], [2.32, 9.13, 10.23], [1.87, 4.64, 3.94], [9.93, 7.19, 10.41], [1.4, 2.71, 2.94], [0.88, 3.77, 5.12], [6.05, 8.26, 8.53], [10.19, 4.19, 9.97], [0.21, 6.88, 2.28], [3.82, 2.69, 2.04], [0.28, 0.63, 4.06], [2.66, 0.99, 8.32], [0.29, 6.07, 7.85], [1.8, 10.46, 9.21], [5.26, 5.31, 9.38], [5.8, 1.99, 6.96], [6.85, 5.95, 11.1], [7.6, 6.39, 8.18], [0.84, 7.7, 7.45], [0.93, 3.94, 7.49], [5.04, 8.94, 10.63], [2.91, 2.08, 10.34], [6.92, 9.18, 5.33]], "Si": [[6.84, 4.97, 5.94], [8.54, 2.16, 9.46], [9.3, 8.54, 10.59], [0.76, 6.3, 5.4], [5.13, 7.08, 3.84], [10.42, 10.05, 8.32], [4.99, 6.27, 6.11], [9.38, 3.42, 6.23], [7.79, 1.18, 2.7], [4.55, 0.43, 1.54], [7.15, 9.84, 0.49], [9.89, 9.41, 5.5], [8.2, 7.06, 2.06], [9.2, 0.98, 0.8], [5.75, 9.3, 4.41], [10.09, 4.66, 2.87], [6.27, 2.74, 1.74], [9.69, 9.55, 2.07], [6.29, 10.62, 2.52], [9.8, 0.98, 7.93], [9.78, 6.26, 4.96], [7.12, 4.75, 2.63], [7.19, 2.42, 4.55], [6.11, 1.28, 11.31]]}}, "density": {"method": "It's an input.", "g_per_cm3": 1.67}, "pressure": {"method": "The static pressure at that density, in r²SCAN+rVV10 by our DFT code.", "known_error": "It was within 1.5 GPa of VASP's in 19 films. It depends on the quench, and isn't a prediction of a deposited film's stress.", "gpa": -1.7}, "thermal_conductivity": {"method": "Calculated by the harmonic theory of Allen and Feldman, in r²SCAN+rVV10 without spin, by our plane-wave PAW DFT code. That relaxed the cell's atoms again at its volume, to 0.003 eV/Å, and found its force constants by perturbation theory, at 500 eV and the k-point (¼, ¼, ¼). They were interpolated to 4×4×4 wavevectors. The long-ranged forces of the Born charges are left out in this cell, where the filled and empty levels at that k-point, which may be a defect's, lie within 0.5 eV, and the levels there are smeared by 0.05 eV. A mode's diffusivity sums its couplings to the others by the heat flux, and we gave that sum's delta function a Gaussian's standard deviation of 1.8 meV, which is four spacings of the lower half of the modes. The modes have Bose–Einstein statistics, and the structure is frozen at every temperature. Anharmonicity, the long free paths of sound waves, any electrons' heat and a film's interfaces are left out.", "known_error": "It failed its check, and can read far too low. For 17 films of silicon nitride, silicon and carbon at room temperature, it gave a median 0.7 of the measured value, and 0.4 to 1.0 for eight in ten. It told them apart no better than one constant does. Hydrogenated silicon came out at a third of the measured value, and a bulk diamond-like carbon at under a tenth. Three carbon films read 0.8 to 1.5 at room temperature, and 0.4 to 0.9 at 100 K.", "at_300_k_w_per_m_k": 0.527, "along_x_y_and_z_at_300_k_w_per_m_k": [0.577, 0.458, 0.546], "by_temperature_w_per_m_k": {"100 K": 0.271, "150 K": 0.376, "200 K": 0.446, "250 K": 0.494, "300 K": 0.527, "400 K": 0.568, "500 K": 0.592, "600 K": 0.606}}, "notes_on_the_results": {"remarks": ["The cells together hold free molecules, which a real film might lose: 2 CH4."]}, "run_times": ["r²SCAN+rVV10 relaxation, perturbation theory and Allen–Feldman sums in our DFT code (128 atoms): 777 s on 16 vCPUs (AMD EPYC)."]}